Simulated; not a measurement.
{"material": "amorphous Si₀.₆Y₀.₄O₁.₈ on monolayer MoSe₂", "family": "amorphous insulators on monolayer channels", "design": {"channel": "MoSe2", "host": "Si", "guest": "Y", "share": 0.4, "nitrogen": 0}, "what": "one periodic stack of amorphous Si₀.₆Y₀.₄O₁.₈ and monolayer MoSe₂, with two interfaces", "formula": "Mo12Y18H8O85Se24Si27", "method": "A stack is periodic, with one perfect trigonal prismatic sheet of 12 formula units between the two faces of a film of the insulator. The film was melted and quenched alone by the learned potential PET-MAD, with every mass set to 25 u, and four hydrogens on each face, which extra anions balance (two H₂O in an oxide). Restraints kept it within 21 Å, the anions apart, and each hydrogen on an anion near its face. That potential, with D3's dispersion, laid the sheet on the film and set the stack's height. Then r²SCAN+rVV10 relaxed its atoms for up to about eight steps at Γ, and r²SCAN at one other k-point lined up the sheet and the film's middle by the potentials at their atoms. The insulator's edges are medians over 6 cells of the glass alone, which PET-MAD quenched and r²SCAN relaxed. They are from PBE0 with 1/ε∞ of exact exchange, in one snapshot of PET-MAD's zero-point and 300 K vibrations. The sheet is cut from the 2H crystal, as r²SCAN+rVV10 relaxes that. Its edges are the free sheet's in HSE06, each moved as spin–orbit coupling moves r²SCAN's. The code is our DFT code, but for the crystal, the spin–orbit shifts and the glass's ε∞, which are VASP's.", "check_against_measurements": {"summary": "This method failed its check, against 20 barriers for holes by photoemission on MoS₂ and WS₂ of one or more layers. A change of insulator was 1.31 eV off (root mean square), where 0.5 was allowed and predicting no change gives 1.28. The values were 1.0 eV off, and the worst, one each of TiO₂ and ZnO, 2.5 eV. Three changes of channel on silica were 0.95 eV off, against 0.57. Six conduction edges by internal photoemission were from 0.4 eV too low to 1.4 eV too high. These figures are from before hydrogen was tethered to the anions in the melt. The channel's gap, which the barrier for electrons subtracts, is unchecked, as are the density, the permittivity and the bonds.", "properties": {}}, "caveats": ["The barriers rest on the dipoles of the film's faces, which the potential and the assumed amount of hydrogen set, and the standard errors leave that out. The potential feels no long-range field, and nothing keeps a film unpolarised. So a stack's barriers are for the film's middle, between faces whose own can differ by 2 eV. An insulator that is grown on a sheet may meet it quite differently, and its screening of the sheet's gap isn't included.", "A stack has a gap if r²SCAN gives it over 0.3 eV at its one k-point. The others are averaged in, and the mean is unsound if they are the majority.", "By our own rule, a cell is partly crystallised if its cations' strongest Bragg peak is over half a perfect crystal's. Glassy ones have 0.15 to 0.4 of it, and some lie between.", "The hybrid's gaps of these glasses can miss those of real films by about 2 eV either way. Silica's is 9.9 eV against a measured 8.9 (Afanas'ev and Stesmans, 2000).", "The quick quench leaves defects in some films, such as molecules of water, or silicon with under four anions."], "this_stack": {"electron_barrier_ev": 2.389, "hole_barrier_ev": 3.42, "r2scan_gap_at_one_k_point_ev": 2.005}, "mean_of_all_stacks": {"electron_barrier_ev": 2.46, "hole_barrier_ev": 3.351, "percent_with_a_gap": 100.0}, "partly_crystallised": false, "strongest_bragg_peak_of_the_cations": 0.175, "closest_pair_across_without_hydrogen": {"atoms": "Se–O", "angstrom": 3.11}, "hydrogens_on_no_anion": 0, "quench_ps": 13.8, "structure_from_learned_potential": {"lattice_angstrom": [[11.46, 0.0, 0.0], [-5.73, 9.924, 0.0], [0.0, 0.0, 26.321]], "sites_fractional": [["Mo", 0.1722, 0.6686, 0.0626], ["Se", 0.8399, 0.3356, 0.998], ["Se", 0.8411, 0.3368, 0.1239], ["Mo", 0.34, 0.0041, 0.0624], ["Se", 0.0075, 0.6699, 0.9988], ["Se", 0.0042, 0.6689, 0.124], ["Mo", 0.1731, 0.1695, 0.061], ["Se", 0.8395, 0.8356, 0.9986], ["Se", 0.8397, 0.8359, 0.1247], ["Mo", 0.3401, 0.5034, 0.0616], ["Se", 0.0059, 0.1682, 0.9978], ["Se", 0.0075, 0.1705, 0.124], ["Mo", 0.5078, 0.836, 0.0631], ["Se", 0.174, 0.5042, 0.9986], ["Se", 0.1725, 0.5016, 0.1245], ["Mo", 0.507, 0.3366, 0.0612], ["Se", 0.1739, 0.0022, 0.9987], ["Se", 0.1721, 0.0033, 0.1244], ["Mo", 0.6733, 0.6695, 0.0617], ["Se", 0.3406, 0.3371, 0.9984], ["Se", 0.3398, 0.3358, 0.1239], ["Mo", 0.8406, 0.0025, 0.0619], ["Se", 0.507, 0.6707, 0.999], ["Se", 0.5067, 0.6683, 0.1252], ["Mo", 0.6738, 0.1698, 0.0616], ["Se", 0.3409, 0.8366, 0.0018], ["Se", 0.3396, 0.8368, 0.1253], ["Mo", 0.8395, 0.5026, 0.061], ["Se", 0.5067, 0.1692, 0.9984], ["Se", 0.5072, 0.1707, 0.1248], ["Mo", 0.0059, 0.836, 0.0615], ["Se", 0.6731, 0.5034, 0.9983], ["Se", 0.6734, 0.5025, 0.1241], ["Mo", 0.007, 0.3361, 0.0608], ["Se", 0.6732, 0.0013, 0.0001], ["Se", 0.6749, 0.0044, 0.1252], ["Si", 0.1877, 0.1797, 0.7597], ["O", 0.1621, 0.7022, 0.2221], ["O", 0.4423, 0.7241, 0.354], ["Y", 0.1446, 0.8772, 0.4038], ["O", 0.2497, 0.7732, 0.391], ["O", 0.6142, 0.7003, 0.4735], ["O", 0.6675, 0.2696, 0.6642], ["O", 0.7359, 0.0606, 0.88], ["Si", 0.0474, 0.8952, 0.8083], ["Si", 0.5726, 0.5425, 0.4766], ["O", 0.0263, 0.2566, 0.4453], ["O", 0.3458, 0.2997, 0.7623], ["Si", 0.0509, 0.5662, 0.4678], ["Si", 0.7213, 0.074, 0.538], ["O", 0.7073, 0.1766, 0.4991], ["O", 0.0187, 0.5621, 0.8669], ["O", 0.7145, 0.6097, 0.3495], ["Y", 0.7799, 0.3498, 0.7337], ["Si", 0.349, 0.9862, 0.2965], ["O", 0.2708, 0.1985, 0.5289], ["Y", 0.0957, 0.2354, 0.5247], ["Si", 0.2678, 0.6025, 0.534], ["Y", 0.4852, 0.0748, 0.6256], ["O", 0.108, 0.1735, 0.6105], ["O", 0.1721, 0.481, 0.7282], ["O", 0.1048, 0.9303, 0.6309], ["O", 0.5509, 0.7006, 0.5664], ["O", 0.5657, 0.6512, 0.2635], ["O", 0.9019, 0.4368, 0.4727], ["O", 0.789, 0.4645, 0.5916], ["O", 0.0, 0.4167, 0.2615], ["O", 0.9856, 0.3053, 0.8744], ["Y", 0.5194, 0.1874, 0.3753], ["O", 0.3928, 0.7032, 0.4968], ["Si", 0.4919, 0.3522, 0.796], ["O", 0.721, 0.1706, 0.7794], ["O", 0.6845, 0.924, 0.2506], ["O", 0.241, 0.3867, 0.3813], ["O", 0.7818, 0.364, 0.8557], ["O", 0.7046, 0.5349, 0.4624], ["O", 0.9666, 0.3872, 0.6089], ["O", 0.5638, 0.5158, 0.7877], ["Y", 0.4941, 0.5559, 0.7129], ["Y", 0.8368, 0.5568, 0.3994], ["O", 0.5796, 0.4473, 0.6506], ["O", 0.2292, 0.4469, 0.5318], ["O", 0.1392, 0.1152, 0.7041], ["Si", 0.6966, 0.7982, 0.2671], ["O", 0.998, 0.3536, 0.3611], ["O", 0.9093, 0.527, 0.6819], ["Y", 0.7196, 0.7472, 0.8089], ["Si", 0.3009, 0.7213, 0.3459], ["O", 0.1419, 0.5215, 0.4331], ["Si", 0.31, 0.1395, 0.4801], ["O", 0.7097, 0.825, 0.3362], ["O", 0.9285, 0.2651, 0.708], ["Y", 0.5109, 0.5775, 0.3391], ["O", 0.0383, 0.6646, 0.6066], ["O", 0.51, 0.0919, 0.2972], ["Si", 0.5965, 0.9227, 0.8679], ["O", 0.9299, 0.8973, 0.843], ["O", 0.4081, 0.6638, 0.7468], ["O", 0.8059, 0.9574, 0.6546], ["Y", 0.5849, 0.9412, 0.3206], ["O", 0.1944, 0.5764, 0.3203], ["O", 0.6429, 0.0781, 0.3822], ["O", 0.351, 0.8405, 0.3002], ["O", 0.4925, 0.9508, 0.9027], ["O", 0.5854, 0.2996, 0.7687], ["O", 0.4659, 0.1955, 0.4645], ["O", 0.9899, 0.814, 0.7562], ["O", 0.4692, 0.2818, 0.8505], ["O", 0.6398, 0.9259, 0.511], ["Si", 0.9377, 0.402, 0.8508], ["O", 0.545, 0.9477, 0.811], ["O", 0.451, 0.4725, 0.4338], ["O", 0.4362, 0.3386, 0.3557], ["O", 0.3511, 0.9364, 0.576], ["O", 0.9466, 0.8159, 0.37], ["O", 0.2109, 0.9759, 0.4799], ["O", 0.9686, 0.4022, 0.7882], ["Y", 0.8094, 0.2265, 0.425], ["O", 0.7882, 0.6135, 0.8563], ["Y", 0.158, 0.8398, 0.5563], ["O", 0.5519, 0.2685, 0.5811], ["O", 0.7089, 0.337, 0.4047], ["Si", 0.5507, 0.765, 0.5115], ["Si", 0.6528, 0.3729, 0.626], ["Y", 0.9239, 0.101, 0.8482], ["O", 0.5257, 0.4538, 0.5272], ["Si", 0.4438, 0.6609, 0.6127], ["Si", 0.1664, 0.0905, 0.6442], ["Y", 0.3969, 0.3491, 0.5922], ["O", 0.9517, 0.5507, 0.336], ["O", 0.7852, 0.977, 0.7874], ["Si", 0.2613, 0.6454, 0.7437], ["O", 0.2128, 0.6656, 0.8002], ["Si", 0.9372, 0.5063, 0.6208], ["O", 0.8817, 0.1224, 0.5443], ["Y", 0.895, 0.1683, 0.6322], ["O", 0.1213, 0.8246, 0.8395], ["O", 0.1441, 0.6305, 0.519], ["O", 0.2523, 0.7462, 0.896], ["Y", 0.6675, 0.3502, 0.5059], ["O", 0.2259, 0.7353, 0.7065], ["Si", 0.1489, 0.7, 0.8474], ["Y", 0.0563, 0.7539, 0.6869], ["O", 0.5316, 0.7673, 0.6557], ["Si", 0.1088, 0.3803, 0.4066], ["Si", 0.0307, 0.4784, 0.3191], ["Si", 0.8191, 0.7672, 0.3344], ["Si", 0.6722, 0.0149, 0.7705], ["O", 0.1551, 0.0601, 0.8003], ["Si", 0.044, 0.3474, 0.7489], ["O", 0.6808, 0.7545, 0.724], ["O", 0.6727, 0.0811, 0.5949], ["Si", 0.6737, 0.8649, 0.6858], ["O", 0.6265, 0.967, 0.7128], ["O", 0.2631, 0.9778, 0.2469], ["O", 0.0891, 0.2437, 0.7771], ["O", 0.6085, 0.7903, 0.8661], ["O", 0.255, 0.1963, 0.4319], ["Si", 0.3446, 0.3372, 0.402], ["Y", 0.5935, 0.1849, 0.8429], ["O", 0.0253, 0.6855, 0.4483], ["O", 0.2978, 0.0194, 0.3494], ["O", 0.3906, 0.5125, 0.6359], ["O", 0.3133, 0.6645, 0.5911], ["O", 0.3294, 0.1609, 0.6385], ["O", 0.8382, 0.7922, 0.2719], ["H", 0.091, 0.6106, 0.2279], ["H", 0.907, 0.3659, 0.2515], ["H", 0.2057, 0.8866, 0.2342], ["H", 0.2379, 0.7101, 0.2409], ["H", 0.2494, 0.6721, 0.9146], ["H", 0.397, 0.8794, 0.9004], ["H", 0.7707, 0.52, 0.8561], ["H", 0.8699, 0.6631, 0.8758]]}, "structure_after_r2scan": {"lattice_angstrom": [[11.46, 0.0, 0.0], [-5.73, 9.924, 0.0], [0.0, 0.0, 26.321]], "sites_fractional": [["Mo", 0.1451, 0.7026, 0.0675], ["Se", 0.8117, 0.3684, 0.004], ["Se", 0.8127, 0.3701, 0.1303], ["Mo", 0.3123, 0.0369, 0.0683], ["Se", 0.9793, 0.7031, 0.0037], ["Se", 0.9774, 0.702, 0.1299], ["Mo", 0.1457, 0.2028, 0.0679], ["Se", 0.8118, 0.8703, 0.0045], ["Se", 0.8117, 0.8679, 0.1309], ["Mo", 0.3129, 0.5364, 0.0675], ["Se", 0.9785, 0.2009, 0.0046], ["Se", 0.9795, 0.2037, 0.1311], ["Mo", 0.4794, 0.8698, 0.0683], ["Se", 0.1461, 0.5361, 0.0044], ["Se", 0.1454, 0.5359, 0.1304], ["Mo", 0.479, 0.3695, 0.0675], ["Se", 0.1461, 0.0367, 0.0046], ["Se", 0.1444, 0.0354, 0.1311], ["Mo", 0.6451, 0.7021, 0.0673], ["Se", 0.3121, 0.3691, 0.0045], ["Se", 0.3128, 0.3701, 0.1309], ["Mo", 0.8123, 0.0361, 0.0685], ["Se", 0.4789, 0.7038, 0.0043], ["Se", 0.4794, 0.7023, 0.131], ["Mo", 0.6454, 0.2024, 0.0679], ["Se", 0.313, 0.8713, 0.0058], ["Se", 0.3115, 0.8688, 0.1311], ["Mo", 0.8117, 0.536, 0.0668], ["Se", 0.479, 0.2024, 0.0045], ["Se", 0.4793, 0.2035, 0.1311], ["Mo", 0.9785, 0.8692, 0.0673], ["Se", 0.6446, 0.5356, 0.0038], ["Se", 0.646, 0.5359, 0.1304], ["Mo", 0.9788, 0.3689, 0.0672], ["Se", 0.6466, 0.0359, 0.0056], ["Se", 0.6454, 0.0365, 0.1317], ["Si", 0.1927, 0.1701, 0.7586], ["O", 0.115, 0.7202, 0.2384], ["O", 0.4471, 0.7095, 0.3453], ["Y", 0.1559, 0.8648, 0.4017], ["O", 0.2524, 0.7544, 0.3841], ["O", 0.6278, 0.6916, 0.4726], ["O", 0.6795, 0.2632, 0.6626], ["O", 0.7358, 0.0578, 0.8782], ["Si", 0.0524, 0.8848, 0.807], ["Si", 0.5864, 0.5335, 0.474], ["O", 0.0413, 0.247, 0.4442], ["O", 0.3503, 0.2911, 0.7612], ["Si", 0.0621, 0.5552, 0.4653], ["Si", 0.7316, 0.064, 0.537], ["O", 0.7173, 0.1643, 0.4972], ["O", 0.0252, 0.5533, 0.8664], ["O", 0.7261, 0.5983, 0.3447], ["Y", 0.7877, 0.3454, 0.7333], ["Si", 0.3602, 0.9817, 0.2946], ["O", 0.2805, 0.1917, 0.5262], ["Y", 0.1054, 0.2306, 0.5251], ["Si", 0.2799, 0.597, 0.5317], ["Y", 0.4971, 0.0689, 0.6246], ["O", 0.1165, 0.1642, 0.6092], ["O", 0.1844, 0.4743, 0.7292], ["O", 0.1153, 0.9227, 0.6294], ["O", 0.5585, 0.6872, 0.5652], ["O", 0.5843, 0.6475, 0.2582], ["O", 0.9153, 0.4242, 0.4718], ["O", 0.8026, 0.4549, 0.5893], ["O", 0.0042, 0.3809, 0.2588], ["O", 0.9892, 0.295, 0.8722], ["Y", 0.5317, 0.1771, 0.374], ["O", 0.4057, 0.697, 0.4947], ["Si", 0.4967, 0.3454, 0.7948], ["O", 0.7202, 0.161, 0.7759], ["O", 0.7012, 0.9219, 0.2489], ["O", 0.2553, 0.3794, 0.3787], ["O", 0.7881, 0.3569, 0.8522], ["O", 0.7181, 0.5264, 0.459], ["O", 0.9813, 0.3788, 0.6065], ["O", 0.5649, 0.509, 0.7879], ["Y", 0.4973, 0.5481, 0.7125], ["Y", 0.8458, 0.5427, 0.395], ["O", 0.5931, 0.4418, 0.6475], ["O", 0.2426, 0.442, 0.5296], ["O", 0.1474, 0.1075, 0.7025], ["Si", 0.714, 0.795, 0.2637], ["O", 0.0114, 0.34, 0.3595], ["O", 0.9208, 0.5171, 0.6796], ["Y", 0.7172, 0.7375, 0.8103], ["Si", 0.3054, 0.7078, 0.3376], ["O", 0.1542, 0.5112, 0.4308], ["Si", 0.3196, 0.1308, 0.4778], ["O", 0.7215, 0.8132, 0.3328], ["O", 0.9387, 0.2598, 0.7065], ["Y", 0.5218, 0.5661, 0.3319], ["O", 0.0509, 0.6557, 0.6044], ["O", 0.5217, 0.0847, 0.2956], ["Si", 0.5964, 0.9174, 0.8683], ["O", 0.9328, 0.8872, 0.84], ["O", 0.4185, 0.6604, 0.7482], ["O", 0.8127, 0.9487, 0.6551], ["Y", 0.5935, 0.9324, 0.3168], ["O", 0.1967, 0.5635, 0.3122], ["O", 0.6573, 0.0696, 0.3788], ["O", 0.3582, 0.8339, 0.2949], ["O", 0.4938, 0.9482, 0.9025], ["O", 0.5929, 0.2985, 0.7663], ["O", 0.4759, 0.1846, 0.4634], ["O", 0.002, 0.8034, 0.7545], ["O", 0.4748, 0.2729, 0.8488], ["O", 0.6522, 0.915, 0.5107], ["Si", 0.9441, 0.3946, 0.8492], ["O", 0.5458, 0.9399, 0.8105], ["O", 0.4646, 0.4643, 0.4316], ["O", 0.4516, 0.3319, 0.3529], ["O", 0.3624, 0.9303, 0.5752], ["O", 0.9589, 0.8026, 0.3664], ["O", 0.2206, 0.9666, 0.4782], ["O", 0.9758, 0.3946, 0.7866], ["Y", 0.8223, 0.2141, 0.4236], ["O", 0.7944, 0.6072, 0.8546], ["Y", 0.1695, 0.8343, 0.5556], ["O", 0.5643, 0.261, 0.5792], ["O", 0.7185, 0.3238, 0.4066], ["Si", 0.5623, 0.7543, 0.5105], ["Si", 0.6661, 0.3662, 0.6238], ["Y", 0.9236, 0.0897, 0.8489], ["O", 0.54, 0.4448, 0.5246], ["Si", 0.4516, 0.6491, 0.6114], ["Si", 0.1764, 0.0829, 0.6428], ["Y", 0.4113, 0.3423, 0.5899], ["O", 0.9447, 0.5163, 0.33], ["O", 0.7849, 0.968, 0.7876], ["Si", 0.2705, 0.6394, 0.7445], ["O", 0.2189, 0.6605, 0.8001], ["Si", 0.9506, 0.4971, 0.6186], ["O", 0.8917, 0.1124, 0.5436], ["Y", 0.9045, 0.1593, 0.632], ["O", 0.1258, 0.8169, 0.8402], ["O", 0.1568, 0.6249, 0.5159], ["O", 0.2581, 0.7392, 0.8967], ["Y", 0.6799, 0.3398, 0.5028], ["O", 0.2352, 0.7265, 0.7057], ["Si", 0.1549, 0.693, 0.848], ["Y", 0.0657, 0.7445, 0.6854], ["O", 0.5399, 0.7525, 0.6552], ["Si", 0.1224, 0.37, 0.4049], ["Si", 0.0348, 0.4546, 0.3139], ["Si", 0.832, 0.7564, 0.3306], ["Si", 0.6721, 0.0048, 0.7696], ["O", 0.1608, 0.0493, 0.7983], ["Si", 0.0528, 0.3404, 0.7481], ["O", 0.6871, 0.7448, 0.7246], ["O", 0.6823, 0.0724, 0.5937], ["Si", 0.6804, 0.8542, 0.6861], ["O", 0.6277, 0.953, 0.712], ["O", 0.2781, 0.9909, 0.2469], ["O", 0.0942, 0.2337, 0.776], ["O", 0.6117, 0.7868, 0.8675], ["O", 0.2701, 0.1878, 0.428], ["Si", 0.3595, 0.3303, 0.3991], ["Y", 0.5991, 0.1777, 0.842], ["O", 0.0334, 0.6706, 0.4435], ["O", 0.3128, 0.01, 0.3496], ["O", 0.3967, 0.5003, 0.6345], ["O", 0.3242, 0.6576, 0.5891], ["O", 0.3395, 0.154, 0.6368], ["O", 0.8545, 0.787, 0.2686], ["H", 0.0262, 0.645, 0.2333], ["H", 0.914, 0.3146, 0.2495], ["H", 0.2002, 0.9044, 0.2381], ["H", 0.1751, 0.684, 0.2398], ["H", 0.2487, 0.6658, 0.9175], ["H", 0.3986, 0.8758, 0.9026], ["H", 0.7762, 0.5137, 0.8549], ["H", 0.8742, 0.6569, 0.8751]]}, "definitions": "The barrier for holes is the channel's valence edge less the insulator's, and that for electrons is the insulator's conduction edge less the channel's. By our own rule, the glass's valence edge passes over one filled level for every 20 anions, which in oxides usually puts it 0.2 to 0.7 eV under the highest, and with nitrogen can put it further. Its conduction edge passes over up to as many empty levels that are spread over fewer than ten atoms.", "run_times": ["r²SCAN and HSE06 on the channel in our DFT code, 2 runs (3 to 12 atoms): 10 to 58 s each on 16 vCPUs (AMD EPYC).", "melt, quench and vibrations of the glass with PET-MAD, 6 runs (112 atoms): 1,840 to 2,457 s each on 4 vCPUs (AMD EPYC).", "r²SCAN relaxation of the glass in our DFT code, 6 runs (112 atoms): 93 to 392 s each on 16 vCPUs (AMD EPYC, Intel Xeon).", "levels of the glass in our DFT code, once with HSE06 and twice with dielectric-dependent PBE0, 6 runs (112 atoms): 180 to 493 s each on 16 vCPUs (AMD EPYC, Intel Xeon).", "melt and quench of the film with PET-MAD, 16 runs (138 atoms): 1,823 to 3,095 s each on 4 vCPUs (AMD EPYC).", "relaxation of the sheet on the film with PET-MAD and D3, 16 runs (174 atoms): 323 to 817 s each on 4 vCPUs (AMD EPYC, Intel Xeon).", "r²SCAN+rVV10 relaxation of the stack in our DFT code, 16 runs (174 atoms): 88 to 236 s each on 16 vCPUs (AMD EPYC, Intel Xeon)."]}